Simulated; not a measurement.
{"film": "amorphous In–Ga–Zn oxide (In:Ga:Zn = 1:3:6)", "defect": "one added H", "method": "Plane-wave PAW DFT in VASP 6.6.1, with the potentials In_d, Ga_d_GW, Zn, O and H, at 450 eV, in a periodic amorphous cell of about 72 metal atoms, made self-consistent at the one k-point (¼, ¼, ¼). Each run begins with a rough one in PBEsol, which in a charged cell gives a BRMIX warning, as it starts from neutral atoms. Every run is a single point at a structure that r²SCAN relaxed in our DFT code, in a cell that a learned potential had quenched. A defect's structure is a minimum from a search about one site. It needn't be the lowest there, nor its charge the stable one. The cell has one defect for about 100 O, and a uniform background cancels any charge. Its O are matched to the perfect film's by the least movement, which also names any vacant site, and a distance from the defect is from the nearest of that site and its H. r²SCAN and LAK are meta-GGAs, and HSE06 is a screened hybrid. A quadrupole coupling, as NMR sees it, is C_Q = eQV_zz/h, where V_zz is the largest principal value in size of the electric field gradient at the nucleus, with the atoms at rest and no spin. η is that tensor's asymmetry, from 0 to 1, and near 1 the sign of C_Q means little. Q is 2.85783 for ²H, −25.58 for ¹⁷O, 772 for ¹¹⁵In, 107 for ⁷¹Ga and 122 for ⁶⁷Zn, in mb (Pyykkö, Mol. Phys. 116, 1328, 2018), the last good to 8%. The cores are frozen, so their polarisation is left out. The atoms described are any H, any hydroxyl's O, the nearest metal to any H on metal and, where electrons are trapped, the nearby metal or pair of metals whose spheres gain most s electrons in r²SCAN. Beside an H, those must also match the metals that hold the electrons in our DFT code. If that leaves no O or no metal, the most changed one is added, which is that within 4 Å whose 1s level the defect moves most, up or down. In, Ga and Zn count as bonded to O within 2.65, 2.35 and 2.5 Å, and to H within 2.45, 2.2 and 2.25, and H to O within 1.3.", "film's_making": "The film is modelled by 8 cubic, periodic and stoichiometric cells of 154 atoms, with no surface and no hydrogen of their own. A learned potential cooled each from a melt, at 10 K/ps from 1,900 to 700 K, at no pressure. r²SCAN relaxed the cells to zero pressure, though a cube keeps a shear stress of about 1 GPa, and aged them: it put a vacancy (neutral, and +2) or a proton at each O, or a hydride beside each metal atom, relaxed, undid that and relaxed again, and kept any form that was over 0.04 eV lower with no O–O or metal–metal bond. A wider search can still find lower ones. A sputtered or ALD film isn't made so, and its structure may differ.", "known_errors": "Against PySCF's r²SCAN with all electrons in 11 small molecules, the gradients at In, Ga and Zn were on average 10 to 12% too small with the usual potentials, and 2 to 4% with semicore ones, which free the next s and p shells. With either they were about 4% too small at O, and 3% too large at H. In four cells of amorphous InGaZnO₄, semicore potentials raised In's by 10%, Ga's by 9% and Zn's by 4%. No value here is corrected for that. In five defects' cells with the usual potentials, a cutoff of 600 eV or four k-points moved an element's in r²SCAN by under 1% on average. No larger cell was tried, and no second code has repeated a film.", "lab_check": "Against seven measured couplings of Zn, Ga and O in crystalline oxides and hydroxides, r²SCAN's median miss was 20%, which misses our bar of 15%, LAK's 20% and HSE06's 18%. r²SCAN's were 20 to 26% too small at three Ga, 43% at the one Zn, and up to 17% too large at three O. With semicore potentials, which we tried afterwards, its median miss was 18%. We found none at In or H, or in a film.", "series": "Quadrupole couplings: added H atoms in amorphous In–Ga–Zn oxide (In:Ga:Zn = 1:3:6)", "cell": {"name": "cell 3, site 127", "atoms_with_no_defect": "In7 Ga21 Zn42 O84", "side_Å": 12.53, "film's_density_g/cm³": 5.44}, "charge": "−1", "hydrogen_is": "H on metal", "atoms_within_4_Å_of_the_defect_or_described_below,_by_their_numbers_in_this_cell,_xyz_in_Å": "H 154: 0.00 0.00 0.00; Zn 28: -0.79 -0.16 1.39; Zn 43: 0.98 -1.16 -0.64; O 127: 0.52 2.39 -0.72; O 137: 2.26 0.13 -1.39; O 129: -2.28 -0.41 -1.34; In 2: 2.15 1.65 0.28; O 82: -1.39 1.74 1.74; O 151: 0.40 -0.69 2.80; O 141: 0.07 -2.21 -1.95; O 111: 2.21 -1.95 0.67; O 73: -2.30 -1.48 1.36; Zn 53: -1.15 2.88 0.16; Zn 48: -1.86 1.21 -2.25; Ga 21: 1.05 -2.31 2.16; Ga 9: -1.75 -1.94 -2.16; O 147: -0.38 0.56 -3.34; Zn 61: 1.42 1.03 -3.02; Zn 45: -3.54 -0.65 0.01; O 81: 3.05 0.82 1.90; O 89: -0.18 -3.47 1.56; Zn 37: -1.87 -3.35 0.59", "about_this_form": ["This form came from a search for H on metal, which usually isn't the lowest at this charge: in r²SCAN a hydroxyl beside a metal–metal bond is often lower.", "The film doesn't go back once this defect is undone, so its changes include a lasting rearrangement."], "nuclei": [{"nucleus": "²H of atom 154", "is": "an H on metal", "neighbours_(and_how_many_O_each_metal_has)": "Zn at 1.61 Å (3 O), Zn at 1.65 Å (3 O); nearest O at 2.55 and 2.65 Å", "C_Q_MHz": {"r²SCAN": 0.075, "LAK": 0.077, "HSE06": 0.077}, "η": {"r²SCAN": 0.37, "LAK": 0.37, "HSE06": 0.37}}, {"nucleus": "¹⁷O of atom 129", "is": "the most changed O within 4 Å", "neighbours_(and_how_many_O_each_metal_has)": "Ga at 1.82 Å (4 O), Zn at 1.87 Å (4 O), Zn at 1.90 Å (4 O)", "from_the_defect_Å": 2.68, "in_the_perfect_film": "Ga at 1.90 Å (4 O), Zn at 1.94 Å (4 O), Zn at 1.99 Å (4 O), Zn at 2.04 Å (4 O)", "moved_from_there_Å": 0.42, "in_the_perfect_film_in_r²SCAN": {"C_Q_MHz": -2.24, "η": 0.7}, "C_Q_MHz": {"r²SCAN": 4.67, "LAK": 4.37, "HSE06": 4.82}, "η": {"r²SCAN": 0.3, "LAK": 0.33, "HSE06": 0.31}}, {"nucleus": "⁶⁷Zn of atom 28", "is": "the nearest metal to an H on metal", "neighbours": "O at 1.92, 2.00 and 2.02 Å; H at 1.61 Å; nearest metal Zn at 2.88 Å", "from_the_defect_Å": 1.61, "in_the_perfect_film": "O at 1.86, 1.99, 2.00 and 2.04 Å; nearest metal Zn at 2.66 Å", "moved_from_there_Å": 0.72, "in_the_perfect_film_in_r²SCAN": {"C_Q_MHz": 19.5, "η": 0.9}, "C_Q_MHz": {"r²SCAN": 10.8, "LAK": 10.8, "HSE06": 11.1}, "η": {"r²SCAN": 0.87, "LAK": 0.86, "HSE06": 0.88}}], "other_atoms_within_4_Å": {"columns": "the atom (and its neighbours), its distance from the defect in Å, C_Q in MHz in the perfect film in r²SCAN, the same here in r²SCAN, LAK and HSE06, and η here in r²SCAN", "rows": ["Zn 43 (3 O and 1 H, was 4 O) 1.65 24.4 -12.9 -12.8 -13.2 0.55", "O 127 (InZn2) 2.55 3.38 3.92 3.69 4.07 0.81", "O 137 (In2Zn2) 2.65 -2.70 -2.64 -2.47 -2.88 0.38", "In 2 (5 O) 2.72 -374 -364 -362 -389 0.58", "O 82 (GaZn3) 2.83 1.40 -0.69 -0.63 -0.79 0.28", "O 151 (GaZn2, was InGaZn2) 2.91 -2.11 3.70 3.42 3.85 0.58", "O 141 (GaZn2) 2.95 5.62 5.28 4.87 5.46 0.05", "O 111 (GaZn3) 3.02 3.14 3.30 3.07 3.44 0.64", "O 73 (GaZn3) 3.06 2.71 2.08 2.03 2.14 0.55", "Zn 53 (4 O) 3.11 13.0 12.1 12.4 12.4 0.69", "Zn 48 (4 O) 3.17 -17.4 19.1 19.4 19.5 0.41", "Ga 21 (4 O) 3.33 23.1 -22.1 -22.2 -23.3 0.88", "Ga 9 (4 O) 3.39 7.4 8.8 8.7 9.1 0.68", "O 147 (GaZn2) 3.41 5.81 6.12 5.78 6.26 0.25", "Zn 61 (4 O) 3.49 -19.4 -20.3 -20.6 -21.2 0.34", "Zn 45 (4 O) 3.60 -22.4 -17.4 -17.5 -18.2 0.72", "O 81 (In2Zn2) 3.69 2.25 -3.28 -3.01 -3.53 0.73", "O 89 (GaZn2) 3.81 5.36 5.57 5.19 5.71 0.67", "Zn 37 (4 O) 3.88 19.3 -22.6 -22.8 -23.6 0.88"]}, "run_times": ["r²SCAN ground state, with core levels and field gradients, in VASP, 2 runs (154 to 155 atoms): 355 to 531 s each on 16 vCPUs (AMD EPYC).", "LAK ground state, with core levels and field gradients, in VASP (155 atoms): 855 s on 16 vCPUs (AMD EPYC).", "HSE06 ground state, with core levels and field gradients, in VASP (155 atoms): 2,549 s on 16 vCPUs (AMD EPYC)."]}